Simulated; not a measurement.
{"formula": "Cs5NbS4Br2", "space_group": "Amm2", "property": "effective masses", "method": {"name": "r²SCAN+rVV10 without spin–orbit coupling or phonons, as the bare bands' conductivity masses, averaged over each edge's carriers at 300 K", "program": "The DFT code and BoltzTraP2 26.3.1", "known_error": "We have no test on bands as narrow as its holes', whose masses depend strongly on the functional, and whose real carriers often hop as small polarons, while in our tests the electrons' masses of 12 semiconductors were 8% off HSE06's."}, "notes": ["A carrier's mass is the harmonic mean over directions.", "The distance to the next band is the least at one k-point, among the states within 0.1 eV of the edge.", "Values are capped at 50 mₑ. A heavier mass is only rough, and the interpolation's noise can make it far too light.", "Coordinates of k are in the reciprocal axes of the conventional cell.", "The remaining notes are on the crystal's structure and ground state.", "The gap in r²SCAN+rVV10 is typically 20 to 30% too narrow, by our tests."], "structure": {"cell": {"a": 10.505, "b": 11.506, "c": 8.184}, "sites": [["Cs", "2a", 0, 0, 0], ["Cs", "8f", 0.2701, 0.1865, 0.457], ["Nb", "2b", 0.5, 0, 0.9358], ["S", "4c", 0.321, 0, 0.0954], ["S", "4e", 0.5, 0.1582, 0.768], ["Br", "4d", 0, 0.2267, 0.7125]], "relaxed_in": "r²SCAN+rVV10", "starting_structure": "a calculated one from the Alexandria database"}, "values": {"electron_mass_mₑ": 2.1, "electron_masses_by_direction_mₑ": {"along c": 1.1, "along b": 2.7, "along a": 7.5}, "electron_density_of_states_mass_mₑ": 2.2, "effective_density_of_conduction_states_at_300_K_per_cm3": 8e+19, "conduction_bottom_at": "zone-boundary point k = (0.5, 1, 0)", "distance_to_the_next_conduction_band_eV": 0.02, "hole_mass_mₑ": 4.3, "hole_masses_by_direction_mₑ": {"along a": 1.5, "along c": 44, "along b": "over 50"}, "hole_density_of_states_mass_mₑ": 10, "effective_density_of_valence_states_at_300_K_per_cm3": 8.1e+20, "valence_top_at": "zone-boundary point k = (0, 0.5, 0.5)", "distance_to_the_next_valence_band_eV": 0.0}, "ground_state": {"method": "r²SCAN+rVV10", "program": "dft", "energy_above_hull_meV_per_atom": 76, "magnetic_order": "none"}, "notes_on_the_results": {"notes": ["Holes, whose edge lies at the zone-boundary point k = (0, 0.5, 0.5): 1.50 mₑ along a, 43.5 along c and 78 along b, with a harmonic mean of 4.28. Their density-of-states mass, with all bands and valleys, is 10.2 mₑ. At the edge's own wavevector, the next band lies 0.12 eV lower. Among the states within 0.1 eV of the edge, that vertical distance falls to zero."]}, "run_times": {"this_property": ["r²SCAN+rVV10 single point with band energies, 5 runs (12 atoms, 24 k-points): from 10 s (bands at 27 k-points) to 46 s (bands at 320 k-points) on 16 vCPUs, summing to 2.1 min.", "BoltzTraP2, band interpolation and Boltzmann transport (12 atoms, 5 bands, 405 irreducible k-points): 4 s on 4 vCPUs (AMD EPYC).", "Together these used 34 vCPU-minutes."]}}